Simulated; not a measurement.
{"formula": "In3Bi2", "space_group": "C2/c", "property": "relaxed structure and formation energy", "method": {"name": "r²SCAN+rVV10", "program": "dft"}, "notes": ["DFT took every step of the relaxation. No distortion of lower symmetry was looked for, except any that an order of spins or orbitals brings, so the crystal may be unstable against one.", "The values with spin–orbit coupling rest on a further run, with no atom moved. All the others leave it out.", "The hull is built from a list of measured and predicted phases of these elements, in the same method. Most of those were relaxed by a learned potential and then loosely by DFT, which in a few left the potential's cell as it was.", "Without spin–orbit coupling, which lowers free atoms of Tl, Pb, Bi and Po, the cohesive energy is too high.", "The states at the Fermi level are averaged over about 0.1 eV.", "A label such as In1 counts that element's sites, in the structure's order.", "The formation energy is relative to fcc In and rhombohedral Bi."], "caution": "Some of these results are doubtful; see the notes after them.", "values": {"formation_energy_eV_per_atom": 0.037, "energy_above_hull_meV_per_atom": 69, "cohesive_energy_eV_per_atom": 2.57, "band_gap_eV": 0.0, "states_at_fermi_level_per_eV_per_atom": 0.38, "unenhanced_sommerfeld_coefficient_mJ_per_K2_per_mol_of_atoms": 0.89, "density_g_per_cm3": 8.26, "volume_Å3_per_atom": 30.66, "magnetic_order": "none", "formation_energy_with_spin_orbit_eV_per_atom": 0.039, "band_gap_with_spin_orbit_eV": 0.0, "states_at_fermi_level_with_spin_orbit_per_eV_per_atom": 0.41, "dimensions_of_bonding": 3, "is_polar": false, "nearest_neighbours_Å": {"In–Bi": 3.05, "In–In": 3.15}, "neighbours": {"In1": "4 In (2 at 3.15 and 2 at 3.74 Å) and 4 Bi (2 at 3.23 and 2 at 3.47 Å)", "In2": "4 Bi at 3.05 to 3.13 Å and 3 In (1 at 3.15, 1 at 3.32 and 1 at 3.38 Å)", "Bi": "6 In at 3.05 to 3.47 Å"}, "shortest_distances_of_other_pairs_Å": {"Bi–Bi": 3.73}, "lowest_mixture_of_other_formulas": [{"formula": "InBi", "space_group": "F-43m", "share_of_atoms": 0.8, "formation_energy_eV_per_atom": -0.04, "structure_is_from": "the Materials Project"}, {"formula": "In", "share_of_atoms": 0.2}], "energy_above_that_mixture_meV_per_atom": 69}, "structure": {"cell": {"a": 11.365, "b": 9.11, "c": 7.47, "beta": 127.55}, "sites": [["In", "4e", 0, 0.005, 0.25], ["In", "8f", 0.1682, 0.3983, 0.5064], ["Bi", "8f", 0.1097, 0.2841, 0.0637]], "relaxed_in": "r²SCAN+rVV10", "before_relaxation": {"source": "a calculated one from the Alexandria database", "space_group": "C2/c", "cell": {"a": 12.153, "b": 8.855, "c": 7.206, "beta": 122.48}, "sites": [["In", "4e", 0, 0.0211, 0.25], ["In", "8f", 0.1387, 0.3754, 0.5035], ["Bi", "8f", 0.1367, 0.2762, 0.0693]]}}, "notes_on_the_results": {"notes": ["Started from a learned potential's guess instead, DFT relaxes the crystal into another form, which isn't clearly lower.", "The InBi in the mixture lies 13 meV per atom below a measured form, which is in space group P4/nmm (COD 9008957).", "Another structure of this formula, one from Alexandria in space group C2/c too but with its atoms arranged differently, lies 10 meV per atom above the crystal.", "No moments survive from a start with parallel spins."], "on_the_method": {"known_error": "On compounds with a large volume per atom in our tests, it missed measured formation enthalpies by 0.06 eV per atom and volumes by 1.7% on average. Its competing phases and elements may have used any of our builds. Put on one zero, their energies agreed within 0.13 meV per atom in nine of ten, but about one magnetic run in fifty ended in another state."}}, "run_times": {"relaxation_and_ground_state": ["The learned potential PET-MAD, first guess at the structure, which DFT may not use (10 atoms): 15 s on 4 vCPUs (Intel Xeon).", "r²SCAN+rVV10 single point, 4 runs (10 atoms): from 11 s (96 k-points, light settings) to 19 s (36 k-points, spin-polarised) on 4 vCPUs (AMD EPYC), summing to 57 s.", "r²SCAN+rVV10 single point, 4 runs (10 atoms): from 7 s (96 k-points, spin-polarised, light settings) to 13 s (7×7×7 k-mesh) on 16 vCPUs (AMD EPYC), summing to 39 s.", "r²SCAN+rVV10 relaxation, 5 runs (10 atoms): from 9 s (5×5×5 k-mesh, 2 steps) to 29 s (5×5×5 k-mesh, 13 steps) on 16 vCPUs (AMD EPYC), summing to 79 s.", "r²SCAN+rVV10 single point with band energies (10 atoms, 180 k-points, bands at 239 k-points): 18 s on 16 vCPUs (AMD EPYC).", "r²SCAN+rVV10 single point with density of states (10 atoms, 60 k-points, 480-point k-mesh for the density of states): 11 s on 16 vCPUs (AMD EPYC).", "r²SCAN+rVV10+SOC single point with density of states (10 atoms, 60 k-points, 480-point k-mesh for the density of states): 38 s on 16 vCPUs (AMD EPYC).", "Together these used 54 vCPU-minutes."]}}